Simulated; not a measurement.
{"formula": "C20H32CoN10O8", "space_group": "P-1", "property": "magnetic ground state among collinear orders", "method": {"name": "r²SCAN+rVV10", "program": "dft", "known_error": "On insulators without a U in our tests, it told rightly whether a magnet has a net moment or is an antiferromagnet in 124 of 135, missed measured ordered moments by 0.4 μB on average, and gave an order to 9 of 22 that really have none. Its competing phases and elements may have used one too. Put on one zero, their energies agreed within 0.13 meV per atom in nine of ten, but about one magnetic run in fifty ended in another state."}, "notes": ["The moments are spins alone, and a site's is that within a sphere whose radius is about 0.4 of its atom's shortest bond.", "Without a U, the gap in r²SCAN+rVV10 of a compound with moments on an open d shell can be several times too narrow."], "caution": "Some of these results are doubtful; see the notes after them.", "structure": {"cell": {"a": 8.536, "b": 8.427, "c": 9.419, "alpha": 103.2, "beta": 97.06, "gamma": 100.38}, "sites": [["Co", "1a", 0, 0, 0], ["C", "2i", 0.064, 0.6576, 0.7929], ["C", "2i", 0.1292, 0.5259, 0.8139], ["C", "2i", 0.1751, 0.7212, 0.0223], ["C", "2i", 0.2568, 0.1542, 0.2764], ["C", "2i", 0.2797, 0.4686, 0.0416], ["C", "2i", 0.3761, 0.1082, 0.087], ["C", "2i", 0.4376, 0.5513, 0.4854], ["C", "2i", 0.4634, 0.5231, 0.0696], ["C", "2i", 0.4894, 0.2628, 0.4839], ["C", "2i", 0.4951, 0.1646, 0.2093], ["O", "2i", 0.0312, 0.1885, 0.5117], ["O", "2i", 0.078, 0.0914, 0.82], ["O", "2i", 0.1659, 0.8321, 0.3642], ["O", "2i", 0.2154, 0.9207, 0.6037], ["N", "2i", 0.093, 0.7794, 0.9243], ["N", "2i", 0.1161, 0.8547, 0.4859], ["N", "2i", 0.1991, 0.5687, 0.9608], ["N", "2i", 0.2277, 0.102, 0.1302], ["N", "2i", 0.4164, 0.1925, 0.3287], ["H", "2i", 0.0005, 0.6726, 0.6922], ["H", "2i", -0.0021, 0.1308, 0.761], ["H", "2i", 0.1265, 0.0217, 0.7464], ["H", "2i", 0.1293, 0.4075, 0.7398], ["H", "2i", 0.1674, 0.1614, 0.3479], ["H", "2i", 0.2172, 0.7834, 0.1377], ["H", "2i", 0.2396, 0.339, 0.9778], ["H", "2i", 0.2337, 0.4792, 0.1458], ["H", "2i", 0.3428, 0.533, 0.5525], ["H", "2i", 0.3773, 0.508, 0.3698], ["H", "2i", 0.3872, 0.0717, 0.972], ["H", "2i", 0.3749, 0.8129, 0.7769], ["H", "2i", 0.3932, 0.2406, 0.5482], ["H", "2i", 0.4192, 0.8055, 0.4886], ["H", "2i", 0.4892, 0.5371, 0.8482], ["H", "2i", 0.4994, 0.6582, 0.1187]], "relaxed_in": "r²SCAN+rVV10", "starting_structure": "a measured one from the Crystallography Open Database"}, "values": {"magnetic_order": "ferromagnetic", "kind_of_order_is_decided_in_this_method": false, "net_moment_μB_per_formula_unit": 3.0, "magnetisation_T": 0.055, "site_moments_μB": {"Co": 2.58}}, "ground_state": {"method": "r²SCAN+rVV10", "program": "dft", "energy_above_hull_meV_per_atom": 274}, "notes_on_the_results": {"notes": ["Its volume ends 6% smaller than in the measured structure from which it began. The calculation leaves out thermal and zero-point expansion.", "The magnetic order is undecided, since the lowest states are too close to rank with confidence. One of them has opposed spins and no net moment, and the values are for another. The spins lie 8.4 Å or more apart and hardly couple, so they would be paramagnetic at all but the lowest temperatures.", "This is the lowest state found from nine collinear starts. With the full k-points, and relaxed only where that promised a gain, the best other state, in which the share of Co–Co pairs that are opposed is all at 8.43 Å, none at 8.54 Å and all at 9.42 Å, lies within 0.1 meV per Co of it.", "Other spin states of Co were relaxed from the one that is given, of a net 3 μB per Co, with any net moment held. They kept its symmetry, so another distortion could lower them. The state of 1 μB lies 100 meV per Co lower. So the state of 3 μB, to which every other result here belongs, isn't the lowest."]}}